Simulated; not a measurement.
{"formula": "BiSeI", "space_group": "Pnma", "property": "the gap, split-off energies, and Rashba and valley splittings of an insulator", "method": {"name": "a study of the band edges with spin–orbit coupling, starting from the crystal as relaxed in r²SCAN+rVV10", "program": "dft", "settings": {"functional": "r2SCAN"}, "run_in": "r²SCAN with spin–orbit coupling", "as_run": ["The DFT code calculated the crystal again in r²SCAN with spin–orbit coupling, self-consistently and with no atom moved."], "in_general": "The DFT code finds the band edges self-consistently with spin–orbit coupling, on the ground state's structure. A Rashba or other linear coefficient is half the slope at which the spins' branches part, from where time reversal joins them. In r²SCAN, split-off energies lie typically 5% under the measurements in Carrier and Wei (arXiv:cond-mat/0403409). One giant Rashba splitting matches Sakano's photoemission (arXiv:1205.3005). The gaps are too narrow. The DFT code gives the levels and spins. Our own scripts take their differences and slopes, and take the crystal field out of a split-off energy by Hopfield's model."}, "notes": ["The DFT code calculated the crystal again in r²SCAN with spin–orbit coupling, self-consistently and with no atom moved.", "The crystal has an inversion, which with time reversal keeps every level twofold, so no band's spins are split."], "structure": {"cell": {"a": 8.795, "b": 4.226, "c": 10.663}, "sites": [["Bi", "4c", 0.1256, 0.25, 0.1285], ["Se", "4c", 0.3313, 0.25, 0.4511], ["I", "4c", 0.0152, 0.25, 0.6735]], "relaxed_in": "r²SCAN+rVV10", "starting_structure": "a measured one from the Crystallography Open Database"}, "values": {"band_gap_with_spin–orbit_coupling_in_r²SCAN_in_eV": 1.11, "split-off_energy_of_the_valence_edge_in_r²SCAN_in_eV": null, "spin_splitting_at_the_valence_edge_in_r²SCAN_in_meV": 0, "linear_coefficient_of_the_valence_edge's_spin_splitting_in_r²SCAN_in_eV_Å": 0, "share_of_Rashba's_pattern_in_the_valence_edge's_spins_in_r²SCAN_in_%": 0, "share_of_the_valence_edge's_spins_on_one_axis_in_r²SCAN_in_%": null, "overall_share_of_the_valence_edge's_spins_on_one_axis_in_r²SCAN_in_%": null, "split-off_energy_of_the_conduction_edge_in_r²SCAN_in_eV": null, "spin_splitting_at_the_conduction_edge_in_r²SCAN_in_meV": 0, "linear_coefficient_of_the_conduction_edge's_spin_splitting_in_r²SCAN_in_eV_Å": 0, "share_of_Rashba's_pattern_in_the_conduction_edge's_spins_in_r²SCAN_in_%": 0, "share_of_the_conduction_edge's_spins_on_one_axis_in_r²SCAN_in_%": null, "overall_share_of_the_conduction_edge's_spins_on_one_axis_in_r²SCAN_in_%": null, "valley_splitting_of_the_valence_edge_in_r²SCAN_in_meV": 0}, "notes_on_the_results": {"notes": ["Band gap with the coupling: 1.11 eV, indirect, from a point near k = (0, 0, 0.42) to Γ, against 1.84 eV without it. At the valence edge's k-point the direct gap is only 74 meV wider. Here k is in the reciprocal axes of the conventional cell.", "Without the coupling, neither edge is a threefold level that lies clear of the other bands, so no split-off energy is given."]}, "run_times": {"this_calculation": ["r²SCAN single point, 2 runs (12 atoms): 11 s (36 k-points) and 19 s (108 k-points) on 4 vCPUs (AMD EPYC).", "r²SCAN single point with band energies (12 atoms, 36 k-points, bands at 67 k-points): 10 s on 16 vCPUs (Intel Xeon).", "r²SCAN single point with band energies, 4 runs (12 atoms, 36 k-points): from 21 s (bands at 10 k-points) to 37 s (bands at 24 k-points) on 4 vCPUs (AMD EPYC), summing to 2.0 min.", "r²SCAN+SOC single point with band energies (12 atoms, 36 k-points, with a search for the band edges over many further k-points): 15 s on 16 vCPUs (AMD EPYC).", "Together these used 17 vCPU-minutes."]}}